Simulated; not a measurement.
{"formula": "CoV3O8", "space_group": "P1", "property": "electric field gradients and quadrupole couplings", "method": {"name": "r²SCAN+U (U = 2.3 eV on Co and 1 eV on V)", "program": "dft", "known_error": "In our tests on 74 crystals, none a known magnet or with a U, 83 quadrupole couplings lay typically 10% from the measured ones, but small ones can be far off, and in four salts with nearly degenerate d orbitals Fe's Mössbauer splittings were mostly 1.6 to 3 times too large."}, "notes": ["The gradients are for atoms at rest. Vzz is the tensor's principal value of largest size. A coupling is the size of eQVzz/h, for the isotope's tabulated quadrupole moment Q (Stone, IAEA, INDC(NDS)-0833, 2021). A site's number counts its element's sites in the structure's order.", "The gradients are those of the magnetic state, whose order, uneven filling of the orbitals or slight distortion can give a site a gradient or an asymmetry that the structure's symmetry forbids. Where it makes a site's atoms differ, the largest is given. An NQR line leaves out the hyperfine field of that order, which would split it.", "The remaining notes are on the crystal's structure and ground state.", "In our tests on oxides, the gap in r²SCAN with a U missed measured ones by 0.5 eV on average, and was about as often too wide as too narrow.", "r²SCAN+U can choose the wrong magnetic order, or give one to a crystal that really has none."], "caution": "Some of these results are doubtful; see the notes after them.", "values": {"sites": {"Co": {"Vzz_1e21_V_per_m2": -0.51, "asymmetry": 0.5, "isotope": "59Co", "quadrupole_coupling_size_MHz": 5.2, "highest_NQR_line_MHz": 1.09}, "V1": {"Vzz_1e21_V_per_m2": 2.58, "asymmetry": 0.94, "Vzz_axis": "at 88° to its shortest bond (to O)", "isotope": "51V", "quadrupole_coupling_size_MHz": 3.24, "highest_NQR_line_MHz": 0.628}, "V2": {"Vzz_1e21_V_per_m2": -2.8, "asymmetry": 0.85, "Vzz_axis": "at 32° to its shortest bond (to O)", "isotope": "51V", "quadrupole_coupling_size_MHz": 3.52, "highest_NQR_line_MHz": 0.696}, "V3": {"Vzz_1e21_V_per_m2": -6.25, "asymmetry": 0.52, "Vzz_axis": "at 56° to its shortest bond (to O)", "isotope": "51V", "quadrupole_coupling_size_MHz": 7.86, "highest_NQR_line_MHz": 1.64}, "O1": {"Vzz_1e21_V_per_m2": -3.12, "asymmetry": 0.94, "isotope": "17O", "quadrupole_coupling_size_MHz": 1.93, "highest_NQR_line_MHz": 0.516}, "O2": {"Vzz_1e21_V_per_m2": -3.3, "asymmetry": 0.95, "isotope": "17O", "quadrupole_coupling_size_MHz": 2.05, "highest_NQR_line_MHz": 0.545}, "O3": {"Vzz_1e21_V_per_m2": 4.15, "asymmetry": 0.11, "isotope": "17O", "quadrupole_coupling_size_MHz": 2.57, "highest_NQR_line_MHz": 0.768}, "O4": {"Vzz_1e21_V_per_m2": -3.19, "asymmetry": 0.92, "isotope": "17O", "quadrupole_coupling_size_MHz": 1.98, "highest_NQR_line_MHz": 0.53}, "O5": {"Vzz_1e21_V_per_m2": 4.04, "asymmetry": 0.25, "isotope": "17O", "quadrupole_coupling_size_MHz": 2.5, "highest_NQR_line_MHz": 0.74}, "O6": {"Vzz_1e21_V_per_m2": 4.25, "asymmetry": 0.14, "isotope": "17O", "quadrupole_coupling_size_MHz": 2.63, "highest_NQR_line_MHz": 0.785}, "O7": {"Vzz_1e21_V_per_m2": 3.38, "asymmetry": 0.98, "isotope": "17O", "quadrupole_coupling_size_MHz": 2.09, "highest_NQR_line_MHz": 0.555}, "O8": {"Vzz_1e21_V_per_m2": 4.36, "asymmetry": 0.15, "isotope": "17O", "quadrupole_coupling_size_MHz": 2.7, "highest_NQR_line_MHz": 0.806}}}, "structure": {"cell": {"a": 5.773, "b": 5.72, "c": 7.887, "alpha": 89.59, "beta": 89.69, "gamma": 89.62}, "sites": [["Co", "1a", 0, 0, 0], ["V", "1a", 0.0093, 0.5026, 0.7467], ["V", "1a", 0.4973, 0.9346, 0.2516], ["V", "1a", 0.5101, 0.4319, 0.4993], ["O", "1a", 0.0185, 0.772, 0.8229], ["O", "1a", 0.034, 0.3064, 0.901], ["O", "1a", 0.2367, 0.4649, 0.5965], ["O", "1a", 0.2349, 0.9484, 0.1676], ["O", "1a", 0.5204, 0.1483, 0.4122], ["O", "1a", 0.5418, 0.6545, 0.3458], ["O", "1a", 0.6998, 0.9797, 0.1059], ["O", "1a", 0.7432, 0.4595, 0.6409]], "relaxed_in": "r²SCAN+U (U = 2.3 eV on Co and 1 eV on V)", "starting_structure": "a calculated one from the Materials Project"}, "ground_state": {"method": "r²SCAN+U", "program": "dft", "energy_above_hull_meV_per_atom": 78, "magnetic_order": "antiferromagnetic"}, "notes_on_the_results": {"notes": ["By Löwdin's projections, V1's d orbitals hold 3.23 electrons, and dxy + dx²−y² − (dxz + dyz)/2 − dz² is +0.12, with z along the axis of Vzz; V2's d orbitals hold 3.23 electrons, and dxy + dx²−y² − (dxz + dyz)/2 − dz² is −0.12, with z along the axis of Vzz; V3's d orbitals hold 3.19 electrons, and dxy + dx²−y² − (dxz + dyz)/2 − dz² is −0.47, with z along the axis of Vzz. These counts move charge from anions to cations, so they compare only between sites with like neighbours, and to about 0.03 electron. A positive imbalance makes Vzz more positive, but uneven p orbitals, which aren't counted, often outweigh it.", "Where the asymmetry is near 1, Vzz's sign and axis say little.", "The remaining notes are on the crystal's structure and ground state.", "The crystal's relaxation moved far from the starting structure.", "The crystal lies 78 meV per atom above another structure of this formula, one from the Materials Project in space group Iba2.", "In rougher runs, whose k-points may differ, another magnetic order lies only 3.5 meV per magnetic atom above the one that is given, and has a gap in r²SCAN+U that is about 0.5 eV narrower.", "The electrons with a U may settle in several states, and this is the lowest that a search found in this cell."]}, "run_times": {"this_property": ["r²SCAN+U single point with electric field gradients (24 atoms, 90 k-points, spin-polarised): 1.8 min on 16 vCPUs (Intel Xeon).", "r²SCAN+U single point (24 atoms, 90 k-points, spin-polarised): 1.9 min on 16 vCPUs (Intel Xeon).", "Together these used 59 vCPU-minutes."]}}